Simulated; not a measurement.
{"subject": "2H-WSe₂ with Tc on 4.17% of the W sites (6.7×10²⁰ cm⁻³)", "series": ["Dopants on 4.17% of the W sites of 2H-WSe₂ (6.7×10²⁰ cm⁻³)", "Tc on W in 2H-WSe₂"], "host": {"name": "2H-WSe₂", "space_group": "P6_3/mmc", "conventional_vectors_ang": {"a": [3.3, 0.0, 0.0], "b": [-1.65, 2.858, 0.0], "c": [0.0, 0.0, 13.151]}, "about": "Its lattice was relaxed beforehand in our DFT code, with r²SCAN+rVV10. It's the bulk layered crystal, and not a monolayer. Where the cell has several layers, only one holds a dopant.", "conduction_edge_at": "0.54 of the way from Γ to K", "valence_edge_at": "Γ"}, "cell": {"about": "One neutral dopant in a periodic cell with the undoped lattice, so the dopants form an ordered array, all of them substitutional, with no pairs, clusters or compensating defects. It doesn't show whether so much can be dissolved, or how much of it would be active in a real sample. In particular, one neutral dopant can't form a negative DX centre by taking another's electron.", "formula": "W23Se48Tc", "nearest_dopants_apart_ang": 11.4, "vectors_ang": [[-9.9, -5.716, 0.0], [-9.9, 5.716, 0.0], [0.0, 0.0, -13.151]]}, "structure": {"method": "r²SCAN+rVV10 in VASP 6.6.1 (our patched build), on a k-mesh of 3×3×3, through Γ, with our own optimiser. PBEsol first relaxed 6 starts with no symmetry in a cell of 72 atoms: the dopant on its site, with its neighbours moved out or in, with a bond broken in either of two ways, and shaken. r²SCAN+rVV10 then relaxed the lowest few there, each with the symmetry that it nearly had, and the best once more with no symmetry and a bond stretched. A form with less symmetry is taken only if it's lower by about 0.03 eV. In r²SCAN+rVV10, a dopant whose valence differs from the replaced atom's began with a moment, and unless one is given lost it, or was lower without it. A hybrid's own relaxation, which wasn't run, might trap a carrier that this leaves free.", "site": "W site, beside 6 Se", "point_group": "mm2", "keeps_the_site's_symmetry": false, "dopant's_move_ang": 0.15, "bonds_ang": ["Se 2.474", "Se 2.474", "Se 2.532", "Se 2.532", "Se 2.532", "Se 2.532"], "moment_bohr_magnetons": 0.99, "the_replaced_atom's_bonds_ang": ["Se 2.533", "Se 2.533", "Se 2.533", "Se 2.533", "Se 2.533", "Se 2.533"], "atoms_near_the_dopant_ang": ["Tc 0.000 0.000 0.000", "Se 0.000 1.803 1.693", "Se 0.000 1.803 -1.693", "Se -1.601 -1.101 1.623", "Se -1.601 -1.101 -1.623", "Se 1.600 -1.101 1.623", "Se 1.600 -1.101 -1.623", "W 1.631 2.721 0.000", "W -1.631 2.721 0.000", "W -3.294 -0.159 0.000", "W 3.294 -0.159 0.000", "W 1.649 -3.071 0.000", "W -1.649 -3.071 0.000", "Se 3.290 1.751 1.664", "Se 3.290 1.751 -1.664", "Se -3.290 1.751 1.664", "Se -3.290 1.751 -1.664"], "other_forms": [{"energy_over_it_eV": 0.09, "site": "W site, beside 6 Se", "point_group": "-6m2", "keeps_the_site's_symmetry": true, "dopant's_move_ang": 0.0, "bonds_ang": ["Se 2.513", "Se 2.513", "Se 2.513", "Se 2.513", "Se 2.513", "Se 2.513"], "moment_bohr_magnetons": 0.7}], "notes": ["Another site or form lies close, and the other methods might prefer it."]}, "lattice_strain": {"method": "r²SCAN+rVV10 in VASP 6.6.1 (our patched build): the doped cell's stress, less the undoped cell's and corrected for the plane waves' cutoff and the forces left on its atoms, over the host's stiffness. This is the strain that would free the cell, to first order, averaged over the dopant's orientations. It includes the free carriers' own effect. The bands below are at the undoped lattice, and the gap's further change is the undoped host's under this strain, in r²SCAN+rVV10.", "known_error": "Against measured lattices, for 17 dopants in Si, Ge, diamond, GaAs, GaSb and two oxides, the median error in the strain over the dopants' density was 0.25 Å³, or 9%, with every sign right, which passed our check. In those oxides, Nb's in SrTiO₃ was 1% too large, and Sn's in In₂O₃ 37% too small. It has no layered host.", "mean_linear_strain_percent": -0.001, "by_axis_percent": {"across c": 0.033, "along c": -0.068}, "linear_strain_over_the_dopants'_density_ang3": -0.01, "gap's_further_change_eV": -0.004}, "bands": {"method": "Each method is a self-consistent run in VASP 6.6.1 (our patched build) on the structure above, with a Gaussian smearing of 0.08 eV and no spin–orbit coupling. Our own script unfolds its orbitals by projecting them on the host's Bloch states. A doped cell's band edge is where most of the weight of the host's edge state has gone, so the dopant's own states may lie in the gap beyond it. Where the dopant splits degenerate states, an edge or valley is the mean of those that fold onto one k-point of the cell. Changes are from the same cell with no dopant, and an edge's own shift is against the mean potential at the cores of the host's atoms beyond the dopant's neighbours. A share on an atom is that of the weight within all the atoms' spheres. Carriers count as free where over half of their orbital (or 35%, if that gives a whole number of them) lies on the host's few states nearest the edge, or nearly all on its nearest dozen, and the edge itself holds some. Two filled orbitals that share one such state evenly count as one. The plane waves reach 430 eV, with the PAW files Se_GW, Tc_sv and W_sv. Levels are from the doped cell's valence edge, and their ranges are over the k-points that were run. The dopant's own are the states with over a quarter of their weight on it, within the energies that were looked at. For these levels, an edge that isn't well defined is taken as the undoped cell's, aligned by the potential at the cores, or, in a cell with no free carriers or partly filled band, as its lowest empty level, if that is higher.", "known_error": "Which of a dopant's carriers are bound, and its own levels, weren't checked against measurements, and one dopant in a cell can't be a mixture of charge states. Mo on 6.25% of In₂O₃'s In sites has no free electrons here in HSE06, though measured Mo-doped films have 2 to 5×10²⁰ cm⁻³. In our tests on F in ZnO and Al in Si, a cutoff of 620 eV with finer grids moved the meta-GGAs' change of gap, Fermi level and mass by at most 1%. For Al in 54 atoms of Si, a finer k-mesh moved HSE06's by 3%, 1% and under 1%. The array's shape matters. For 147 dopants in two shapes of cell, scaled to one concentration, r²SCAN's change of gap differed by a median of 0.012 eV (28% of it), and for one in ten by over 0.04 eV, or more than its own size. ", "r²SCAN, a meta-GGA": {"k_mesh": "3×3×3, through Γ", "spin": "It was started with a moment, and the array's moments are all parallel. An edge's level is the two spins' mean.", "outcome": "It gives no free carriers.", "moment_bohr_magnetons": {"cell": 0.99, "in_the_dopant's_sphere": 0.49, "in_its_neighbours'": 0.07}, "undoped_gap_eV": 1.136, "gap_change_eV": 0.02, "conduction_edge": {"shift_eV": -0.021, "weight_kept_percent": 83, "on_the_dopant_percent": 7.2, "split_in_the_majority_spin_between": [{"shift_eV": -0.589, "weight_percent": 10}, {"shift_eV": -0.051, "weight_percent": 11}, {"shift_eV": -0.006, "weight_percent": 36}, {"shift_eV": 0.039, "weight_percent": 18}, {"shift_eV": 0.132, "weight_percent": 13}], "minority_spin_over_majority_eV": -0.069}, "valence_edge": {"shift_eV": -0.041, "weight_kept_percent": 94, "on_the_dopant_percent": 5.1, "minority_spin_over_majority_eV": 0.046}, "gap_between_the_cell's_filled_and_empty_bands_at_the_k_points_run_eV": 0.198, "next_valleys": [{"band": "conduction", "at": "0.25 of the way from K to H", "from_the_edge_when_undoped_eV": 0.255, "change_eV": 0.018}, {"band": "valence", "at": "K", "from_the_edge_when_undoped_eV": 0.224, "change_eV": -0.013}], "impurity_bands_in_the_gap": [{"spin": "majority", "mean_eV": 0.74, "range_eV": [0.58, 0.82], "filled_percent": 100, "on_the_dopant_percent": 30, "on_its_neighbours_percent": 15, "can_hold_electrons": 1}], "dopant's_own_levels": [{"shell": "d", "lies": "in the gap", "spin": "majority", "mean_eV": 0.75, "range_eV": [0.62, 0.82], "filled_percent": 100, "on_the_dopant_percent": 30}, {"shell": "d", "lies": "in the conduction band", "spin": "minority", "mean_eV": 1.41, "range_eV": [1.11, 1.64], "filled_percent": 0, "on_the_dopant_percent": 30}, {"shell": "d", "lies": "in the conduction band", "spin": "majority", "mean_eV": 1.67, "range_eV": [1.28, 2.2], "filled_percent": 0, "on_the_dopant_percent": 32}], "energies_looked_at_eV": [-1.2, 2.3], "notes": ["The cell's own gap is narrower than that between these edges, since other states lie between them."]}, "TASK, a meta-GGA made for band gaps": {"k_mesh": "3×3×3, through Γ", "spin": "It was started with a moment, and the array's moments are all parallel. An edge's level is the two spins' mean.", "outcome": "It gives no free carriers.", "moment_bohr_magnetons": {"cell": 1.0, "in_the_dopant's_sphere": 0.57, "in_its_neighbours'": 0.04}, "undoped_gap_eV": 1.395, "conduction_edge": {"note": "It isn't well defined, since the dopant spreads its weight over levels that lie well apart.", "split_in_the_minority_spin_between": [{"shift_eV": -0.225, "weight_percent": 22}, {"shift_eV": -0.05, "weight_percent": 16}, {"shift_eV": 0.017, "weight_percent": 36}, {"shift_eV": 0.115, "weight_percent": 18}]}, "valence_edge": {"shift_eV": -0.039, "weight_kept_percent": 95, "on_the_dopant_percent": 5.2, "minority_spin_over_majority_eV": 0.047}, "gap_between_the_cell's_filled_and_empty_bands_at_the_k_points_run_eV": 0.288, "next_valleys": [{"band": "conduction", "at": "0.25 of the way from K to H", "from_the_edge_when_undoped_eV": 0.097, "change_eV": null}, {"band": "valence", "at": "K", "from_the_edge_when_undoped_eV": 0.222, "change_eV": -0.012}], "impurity_bands_in_the_gap": [{"spin": "majority", "mean_eV": 0.83, "range_eV": [0.67, 0.9], "filled_percent": 100, "on_the_dopant_percent": 32, "on_its_neighbours_percent": 15, "can_hold_electrons": 1}], "dopant's_own_levels": [{"shell": "d", "lies": "in the gap", "spin": "majority", "mean_eV": 0.83, "range_eV": [0.67, 0.9], "filled_percent": 100, "on_the_dopant_percent": 32}, {"shell": "d", "lies": "in the conduction band", "spin": "majority", "mean_eV": 1.49, "range_eV": [1.38, 1.6], "filled_percent": 0, "on_the_dopant_percent": 29}, {"shell": "d", "lies": "in the conduction band", "spin": "minority", "mean_eV": 1.56, "range_eV": [1.24, 1.84], "filled_percent": 0, "on_the_dopant_percent": 32}, {"shell": "d", "lies": "in the conduction band", "spin": "majority", "mean_eV": 2.15, "range_eV": [1.97, 2.38], "filled_percent": 0, "on_the_dopant_percent": 38}], "energies_looked_at_eV": [-1.1, 2.6]}, "LAK, a meta-GGA made for gaps and bonding": {"k_mesh": "3×3×3, through Γ", "spin": "It was started with a moment, and the array's moments are all parallel. An edge's level is the two spins' mean.", "outcome": "It gives no free carriers.", "moment_bohr_magnetons": {"cell": 1.0, "in_the_dopant's_sphere": 0.52, "in_its_neighbours'": 0.08}, "undoped_gap_eV": 1.201, "gap_change_eV": 0.025, "conduction_edge": {"shift_eV": -0.02, "weight_kept_percent": 85, "on_the_dopant_percent": 6.9, "split_in_the_minority_spin_between": [{"shift_eV": -0.13, "weight_percent": 39}, {"shift_eV": 0.018, "weight_percent": 43}, {"shift_eV": 0.197, "weight_percent": 10}], "minority_spin_over_majority_eV": -0.065}, "valence_edge": {"shift_eV": -0.045, "weight_kept_percent": 92, "on_the_dopant_percent": 5.7, "minority_spin_over_majority_eV": 0.057}, "gap_between_the_cell's_filled_and_empty_bands_at_the_k_points_run_eV": 0.38, "next_valleys": [{"band": "conduction", "at": "0.25 of the way from K to H", "from_the_edge_when_undoped_eV": 0.263, "change_eV": 0.017}, {"band": "valence", "at": "K", "from_the_edge_when_undoped_eV": 0.222, "change_eV": -0.016}], "impurity_bands_in_the_gap": [{"spin": "majority", "mean_eV": 0.65, "range_eV": [0.5, 0.72], "filled_percent": 100, "on_the_dopant_percent": 30, "on_its_neighbours_percent": 16, "can_hold_electrons": 1}], "dopant's_own_levels": [{"shell": "d", "lies": "in the gap", "spin": "majority", "mean_eV": 0.66, "range_eV": [0.54, 0.72], "filled_percent": 100, "on_the_dopant_percent": 31}, {"shell": "d", "lies": "in the conduction band", "spin": "majority", "mean_eV": 1.41, "range_eV": [1.33, 1.55], "filled_percent": 0, "on_the_dopant_percent": 29}, {"shell": "d", "lies": "in the conduction band", "spin": "minority", "mean_eV": 1.52, "range_eV": [1.4, 1.73], "filled_percent": 0, "on_the_dopant_percent": 31}, {"shell": "d", "lies": "in the conduction band", "spin": "majority", "mean_eV": 2.03, "range_eV": [1.85, 2.3], "filled_percent": 0, "on_the_dopant_percent": 36}], "energies_looked_at_eV": [-1.1, 2.4], "notes": ["The cell's own gap is narrower than that between these edges, since other states lie between them."]}, "no_result": {"HSE06": "It wasn't run in this cell."}, "agreement": "The methods agree on the number of free carriers. At the undoped lattice the gap widens in r²SCAN and LAK."}, "run_times": ["PBEsol relaxation of a doped cell in VASP, 6 runs (72 atoms): 578 to 1,414 s each on 16 vCPUs (AMD EPYC, Intel Xeon).", "r²SCAN+rVV10 relaxation of a doped cell in VASP, 5 runs (72 atoms): 1,907 to 3,892 s each on 32 vCPUs (AMD EPYC, Intel Xeon).", "r²SCAN bands of the doped cell in VASP (72 atoms): 1,396 s on 32 vCPUs (AMD EPYC).", "r²SCAN bands of the undoped cell in VASP (72 atoms): 849 s on 32 vCPUs (AMD EPYC).", "TASK bands of the doped cell in VASP (72 atoms): 1,511 s on 32 vCPUs (AMD EPYC).", "TASK bands of the undoped cell in VASP (72 atoms): 707 s on 32 vCPUs (Intel Xeon).", "LAK bands of the doped cell in VASP (72 atoms): 1,783 s on 32 vCPUs (AMD EPYC).", "LAK bands of the undoped cell in VASP (72 atoms): 749 s on 32 vCPUs (Intel Xeon).", "r²SCAN+rVV10 stress of the doped cell in VASP (72 atoms): 4,806 s on 32 vCPUs (AMD EPYC).", "r²SCAN+rVV10 stress of the undoped cell in VASP (72 atoms): 529 s on 32 vCPUs (Intel Xeon)."]}